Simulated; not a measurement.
{"formula": "Ag2HgSnTe2S2", "space_group": "Fmm2", "property": "surface energy and work function", "of": {"face": "(1 1 1)", "terminations": ["half a plane of Hg, with S at 0.77 Å beneath it as cut", "half a plane of Hg, with Te at 0.67 Å beneath it as cut"]}, "method": {"name": "r²SCAN+rVV10 on a slab", "program": "dft", "known_error": "In our r²SCAN tests, work functions were 0.2 eV too low on average and up to 0.7 (37 faces of 16 crystals), and five elements' mean surface energies within 21% of measurement; compounds' are untested."}, "notes": ["The surface stress is rough: in our test on one face of a metal, it went from 0.8 to 1.9 N/m with the mesh and the thickness.", "The cut leaves half of one plane on each side, and a face that ends in a whole plane can have very different values.", "The cut breaks 2.4 Ag–S (2.51 Å), 2.4 Ag–Te (2.79 Å), 2.4 Hg–S (2.67 Å) and 2.4 Hg–Te (2.79 Å) bonds per nm², for the two new faces together.", "The slab's two sides differ, so its energy and stress are their means, and any pair of numbers is in the order of the terminations.", "The slab is bare and stoichiometric. A learned potential (PET-OMat) chose its cut and starting positions, from which r²SCAN+rVV10 relaxed it, with its middle held. A reconstruction may have been missed, and no other thickness was tried.", "The values leave out spin–orbit coupling.", "The remaining notes are on the crystal's structure and ground state.", "r²SCAN+rVV10 puts Cu's and Ag's filled d levels too high, so such a compound's gap is typically 0.6 to 1.1 eV too narrow, and can close."], "caution": "Some of these results are doubtful; see the notes after them.", "structure": {"cell": {"a": 8.416, "b": 8.862, "c": 12.253}, "sites": [["Ag", "8b", 0.25, 0.25, 0], ["Hg", "4a", 0, 0, 0.2178], ["Sn", "4a", 0, 0, 0.7135], ["Te", "8c", 0, 0.2448, 0.8508], ["S", "8d", 0.2366, 0, 0.5963]], "relaxed_in": "r²SCAN+rVV10", "starting_structure": "a calculated one from the Open Quantum Materials Database", "slab": {"atoms": 48, "thickness_A": 16.4, "surface_cell": {"a": 7.43, "b": 11.57, "gamma": 103.3}}}, "values": {"mean_surface_energy_J_per_m2": 0.36, "work_function_eV": null, "mean_tensile_surface_stress_averaged_over_directions_N_per_m": -0.1, "outer_atoms_move_out_from_slab_middle_A": [{"Hg": -1.29}, {"Hg": -1.28}]}, "ground_state": {"method": "r²SCAN+rVV10", "program": "dft", "energy_above_hull_meV_per_atom": 80, "magnetic_order": "none"}, "notes_on_the_results": {"notes": ["The crystal has next to no gap, but the slab has one of 0.41 eV, and its Fermi level is taken at the middle of that. So its levels are unreliable, and aren't given as values.", "Relaxing moves Hg atoms by up to 1.4 Å, so the values are of a face that has rearranged, and may no longer end as it was cut.", "The atoms of so soft a crystal can stay where the learned potential left them, with forces under the limit, so the outer atoms' moves are unsure.", "Another cut of this face gives 0.46 J/m², as the mean of its two sides."]}, "run_times": {"this_property": ["The learned potential PET-OMat, first guess at the structure, which DFT may not use (8 atoms): 12 s on 4 vCPUs (AMD EPYC).", "The learned potential PET-OMat, screening and relaxations of candidate slabs, 3 runs (at most 112 atoms): from 40 s (1 face) to 4.7 min (13 faces) on 16 vCPUs, summing to 6.3 min.", "r²SCAN+rVV10 relaxation in a fixed cell, 5 runs (cell with vacuum): from 54 s (24 atoms, 25 k-points, 9 steps) to 6.2 min (48 atoms, 18 k-points, 9 steps) on 16 vCPUs, summing to 13 min.", "r²SCAN+rVV10 single point, 9 runs: from 18 s (8 atoms, 891 k-points) to 4.8 min (48 atoms, 40 k-points, cell with vacuum) on 16 vCPUs, summing to 14 min.", "r²SCAN+rVV10 single point with band energies (48 atoms, 40 k-points, bands at 17 k-points, cell with vacuum): 5.5 min on 16 vCPUs (Intel Xeon).", "Together these used 10 vCPU-hours.", "These runs were for 5 cuts of its faces together."]}}